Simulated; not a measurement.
{"formula": "Pd4B", "space_group": "I4_1/amd", "property": "Bader charges", "method": {"name": "r²SCAN, with Bader's analysis of the density", "program": "our DFT code", "known_error": "In our tests on over 100 crystals, our DFT code's and VASP's mean charges of an element differed by 0.01 e in the median, and by about 0.3 e at most, in perchlorates, where our DFT code's match a calculation with all the electrons."}, "notes": ["A Bader charge is not an oxidation state: in a salt it's usually smaller, and in an alloy it also counts how the atoms share the space.", "Our own script averages the atoms' charges, and gives any maximum of the density on a bond between two like atoms of a non-metal or metalloid to those atoms.", "Electrons between the atoms, as in an electride, count as an atom's unless the density has a maximum there."], "values": {"mean_charges_e": {"Pd": -0.11, "B": 0.46}, "mean_basin_volumes_Å3": {"Pd": 15.7, "B": 6.0}}, "structure": {"origin_choice": 2, "cell": {"a": 6.91, "c": 5.744}, "sites": [["Pd", "16h", 0, 0.0273, 0.2353], ["B", "4a", 0, 0.75, 0.125]], "relaxed_in": "r²SCAN", "starting_structure": "a calculated one from the Alexandria database"}, "ground_state": {"method": "r²SCAN", "program": "our DFT code", "energy_above_hull_meV_per_atom": 78, "magnetic_order": "none"}, "notes_on_the_results": {"notes": ["The remaining notes are on the crystal's structure and ground state.", "The crystal lies 78 meV per atom above another structure of this formula, one from Alexandria in space group C2/c."]}, "run_times": {"this_property": ["Our DFT code, r²SCAN single point with Bader charges (10 atoms, 9×9×9 k-mesh): 21 s on 4 vCPUs (AMD EPYC)."]}}